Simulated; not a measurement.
{"formula": "Ba4HfO6", "space_group": "R-3c", "property": "a calculation that gave no result", "of": {"calculation": "a search for hops in a learned potential", "settings": {"ion": "O", "by": "interstitial"}}, "method": {"name": "a search for hops in a learned potential, for the crystal as relaxed in r²SCAN", "program": "UPET 0.3.1, and the DFT code"}, "notes": ["The remaining notes are on the crystal's structure and ground state.", "The gap in r²SCAN is typically 20 to 30% too narrow, by our tests."], "structure": {"cell": {"a": 10.391, "c": 12.909}, "sites": [["Ba", "6a", 0, 0, 0.25], ["Ba", "18e", 0.3612, 0, 0.25], ["Hf", "6b", 0, 0, 0], ["O", "36f", 0.0229, 0.1762, 0.4043]], "relaxed_in": "r²SCAN", "starting_structure": "a calculated one from the Alexandria database"}, "ground_state": {"method": "r²SCAN", "program": "dft", "energy_above_hull_meV_per_atom": 58, "magnetic_order": "none"}, "notes_on_the_results": {"notes": ["No barrier is given for interstitial O, since the search in the learned potential failed to reach the saddle of a hop that may decide the barrier, and a second search, in PET-OMat, gave no sound path either. So DFT had no sound path to calculate. The search ran in the learned potential PET-MAD, in a supercell of 66 atoms that repeats every 10.4 Å, with the crystal's lattice held. The interstitial and its saddles were then relaxed again in a cell of 198 atoms (16.6 Å), whose energies are given. The potential has no notion of charge. The interstitial can rest in several forms. Form A is at (0.29, 0.10, 0.12), with 1 O at 1.46 Å. Form B, which is 0.62 eV lower, is at (0.21, 0.21, 0.25), with 3 Ba at 2.31 to 2.39 Å, 1 more Ba at 2.79 Å and 6 O at 2.85 to 3.14 Å. Form C, which is 0.45 eV higher, is at (0.10, 0.60, 0.31), with 1 O at 1.45 Å. Form D, which is 0.69 eV higher, is at (0.16, 0.07, 0.15), with 1 O at 1.45 Å. Energies are counted from the interstitial's lowest form. The interstitial's lowest hops are one from form A to form D, in which 2 atoms move together, by 1.08 and 0.96 Å, with its saddle at 0.71 eV in the smaller cell; one from form D to form D, in which 2 atoms move together, by 4.07 and 0.96 Å, at 0.87 eV in the smaller cell; one from form A to form C, in which 2 atoms move together, by 1.08 and 1.07 Å, at 1.12 eV (0.51 in the smaller cell); one from form B to form C, in which 2 atoms move together, by 3.04 and 2.89 Å, at 1.43 eV (1.82 in the smaller cell); one from form B to form B, in which 2 atoms move together, by 2.89 and 2.66 Å, at 1.88 eV (1.44 in the smaller cell). A saddle that is given only for the smaller cell couldn't be followed into the larger. Of 80 candidate hops, 8 were followed to a saddle. The search dropped 12 of the 80 beforehand, for lying over about 5 eV halfway or for sliding to another resting place. As the potential relaxes them, without DFT, the hops that it followed to a saddle cross the crystal along ⟨−1 1 1⟩ at 0.87 eV, which is at best an upper limit. That figure doesn't count as a value. Halfway along, and roughly relaxed by the potential in the smaller cell, 2 hops whose saddles weren't reached lie at 0.11 eV and 0.40 eV. The search broke down there, so that is no result. Their bands had their highest images at 2.05 eV and 0.68 eV when given up, which is no result either. The search was then repeated with PET-OMat as the potential. As the potential relaxes them, without DFT, the hops that it followed to a saddle cross the crystal along ⟨−1 1 1⟩ at 1.12 eV, which is at best an upper limit. That figure doesn't count as a value. Halfway along, and roughly relaxed by the potential in the smaller cell, one hop whose saddle wasn't reached lies at 0.83 eV. The search broke down there, so that is no result. Its band had its highest image at 1.46 eV when given up, which is no result either. Every barrier, place, length and energy here, but the perfect crystal's, comes from structures that the learned potential relaxed and DFT didn't. Fixed settings of the search for hops, unless a run says otherwise: BFGS relaxes the defect's forms to 0.015 eV/Å or for 150 steps, whichever comes first. Each hop is first relaxed halfway along, in up to 5 of the roomiest ways past the atoms in between. Only hops that may bear on a barrier, and a few more, get a band, by one of those ways. Another way gets one only if its middle lies below that band's top, so a lower way can be missed. A band starts with 5 to 9 images between its ends, and has springs of 1 eV/Å² and the improved tangent. FIRE moves it to 0.3 eV/Å or for 25 steps, and then, with its top image climbing and looser limits for the others, to 0.04 eV/Å or for 80 steps. A band that passes a resting place is split there. A top image that hasn't settled is then moved on its own, by BFGS. A hop is given up if its ends relax to other places, if over 0.12 eV/Å is left on its top image, or if an atom jumps over 2.2 Å between images. In a larger cell BFGS relaxes each form and saddle to 0.01 eV/Å or for 110 steps, with a saddle kept from moving along its unstable mode, or along its band if none is found. It counts as lost there if its fastest atom's distance to one of its 4 nearest neighbours changes by over 0.3 Å. Any band still running 120 minutes into the search is stopped, and so is any relaxation at 180 minutes. Fixed settings of the denser bands in PET-MAD: up to 12 hops that still have no saddle, and may decide the easiest path or the barrier that was asked for, get such bands from two starts, and keep the lower. Those have 7 to 35 images between their ends, whatever number the run has set, and springs of 5 eV/Å². FIRE moves them whole for up to 250 steps, and only then do their top images climb, by BFGS. They are given up 220 minutes into the search, and in this potential the search's other two limits on time are 180 minutes longer than usual. Within one search, any second potential only recalculates the energies, with no atom moved, and its figures aren't given here."]}, "run_times": {"this_calculation": ["The learned potential PET-MAD, relaxations and nudged elastic bands for an interstitial's hops, then single points of the smaller cell in PET-OMat (67 atoms, at least 8 paths, minima and saddles relaxed again with 199 atoms): 4.4 h on 16 vCPUs (AMD EPYC).", "The learned potential PET-OMat, relaxations and nudged elastic bands for an interstitial's hops, then single points of the smaller cell in PET-MAD (67 atoms, at least 18 paths, minima and saddles relaxed again with 199 atoms): 4.0 h on 16 vCPUs (AMD EPYC).", "Together these used 134 vCPU-hours."]}}